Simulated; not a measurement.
{"formula": "BaFe2F8", "space_group": "C2", "property": "dielectric response", "method": {"name": "r²SCAN+U (U = 2.5 eV on Fe) finite displacements for the vibrations and the Born charges, by forces and Berry phases, and HSE06 perturbation theory for the electronic permittivity, at 0 K, in its magnetic order", "program": "dft", "known_error": "In our tests of this method on magnetic insulators in which HSE06 gave a value, most of them with a U, the electronic permittivity was typically 5% from the measured one (12 crystals, whose mean errors reached 10%), and the static one typically 7% (15, many measured at room temperature, whose mean errors reached 21%)."}, "notes": ["Perturbation theory here doesn't take r²SCAN with spin, so the electronic permittivity is HSE06's, on the same structure.", "The indices and the reflectance, at normal incidence, hold well below the gap and above the vibrations, and the polarisability is by Clausius and Mossotti's relation. A single permittivity is a mean over directions, and the single index and the reflectance follow from the mean electronic permittivity. The principal indices are listed lowest first, and the birefringence is their spread.", "Tensors have x along a and y in the plane of a and b, and a Born tensor is that of the atom at its site's listed position, with a row for each direction of the field. An element's sites are numbered in the structure's order.", "The listed frequencies are harmonic, at Γ and transverse, with each degenerate set given once. Stability away from Γ wasn't calculated.", "The static permittivity is for a cell that keeps its shape, so it leaves out any part from a piezoelectric strain.", "The remaining notes are on the crystal's structure and ground state.", "In our tests on five chlorides and bromides, the gap in r²SCAN with a U was up to 1.5 eV too narrow. We have tested no fluoride, whose gap may be several eV too narrow.", "r²SCAN+U can choose the wrong magnetic order, or give one to a crystal that really has none."], "values": {"static_permittivity": 9.02, "electronic_permittivity": 2.46, "ionic_permittivity": 6.55, "refractive_index": 1.57, "principal_refractive_indices": [1.555, 1.569, 1.586], "birefringence": 0.03, "reflectance_below_the_gap": 0.049, "electronic_polarisability_Å3_per_formula_unit": 12.0, "static_permittivity_tensor": [[8.81, 0, -0.89], [0, 8.96, 0], [-0.89, 0, 9.27]], "electronic_permittivity_tensor": [[2.48, 0, -0.05], [0, 2.46, 0], [-0.05, 0, 2.45]], "born_charges_e": [{"site": "Ba", "mean": 2.79, "tensor": [[3.11, 0, 0], [0, 2.6, 0], [0.02, 0, 2.66]]}, {"site": "Fe", "mean": 3.46, "tensor": [[3.28, -0.19, -0.16], [-0.04, 3.57, 0.05], [-0.19, -0.12, 3.54]]}, {"site": "F1", "mean": -1.22, "tensor": [[-1.51, -0.37, 0.37], [-0.39, -1.3, 0.16], [0.38, 0.19, -0.84]]}, {"site": "F2", "mean": -1.19, "tensor": [[-1.24, 0.4, -0.32], [0.33, -0.96, 0.29], [-0.33, 0.31, -1.37]]}, {"site": "F3", "mean": -1.2, "tensor": [[-1.01, 0.44, 0.36], [0.48, -1.35, -0.6], [0.42, -0.61, -1.24]]}, {"site": "F4", "mean": -1.25, "tensor": [[-1.08, -0.19, -0.25], [-0.27, -1.26, -0.65], [-0.29, -0.64, -1.42]]}], "infrared_active_frequencies_cm-1": [77, 91, 96, 115, 129, 149, 157, 170, 178, 189, 202, 202, 217, 241, 251, 257, 285, 289, 306, 317, 329, 344, 410, 430, 448, 462, 483, 497, 568, 580], "permittivity_that_each_adds": [0.2, 0.64, 0.44, 1.3, 0.31, 0.16, 0.32, 0.1, 0.33, 0.02, 0.35, 0.52, 0.28, 0.05, 0.01, 0.11, 0.01, 0.0, 0.01, 0.15, 0.02, 0.01, 0.02, 0.12, 0.13, 0.34, 0.25, 0.33, 0.01, 0.01], "other_optical_frequencies_cm-1": [], "highest_polar_longitudinal_frequency_cm-1": 612}, "structure": {"cell": {"a": 13.879, "b": 4.686, "c": 4.757, "beta": 98.74}, "sites": [["Ba", "2a", 0, 0, 0], ["Fe", "4c", 0.1948, 0.6517, 0.7176], ["F", "4c", 0.0909, 0.4765, 0.8725], ["F", "4c", 0.099, 0.8903, 0.5159], ["F", "4c", 0.2017, 0.3788, 0.4191], ["F", "4c", 0.2039, 0.933, 0.0372]], "relaxed_in": "r²SCAN+U (U = 2.5 eV on Fe)", "starting_structure": "a guess, made by putting other elements into another crystal's structure, and relaxing or resizing it with learned potentials"}, "ground_state": {"method": "r²SCAN+U", "program": "dft", "energy_above_hull_meV_per_atom": 4, "magnetic_order": "antiferromagnetic"}, "notes_on_the_results": {"notes": ["Of the 6.55 that the ions add to the mean permittivity, 1.30 comes from the vibration at 115 cm⁻¹ (kinetic energy 52% F and 42% Ba) and 0.64 from that at 91 cm⁻¹ (59% Ba, 25% F and 16% Fe). The lowest vibration that adds 0.1 or more is at 77 cm⁻¹ (83% F and 14% Ba), and adds 0.20. The polar vibrations' mean frequency, weighted by what each adds and taken over inverse squares, is 137 cm⁻¹.", "The lowest optical vibration's kinetic energy is 83% F and 14% Ba, and the highest one's 99% F.", "For comparison, the crystal was relaxed again and calculated wholly in PBEsol, with a U of 3.5 eV on Fe. Its volume there is 0.6% smaller. Its gap on the k-mesh is then 3.13 eV. That gives a mean electronic permittivity of 2.85 and a static one of 10.7, with the lowest vibration at 75 cm⁻¹. That relaxation, and any run in PBEsol with phonons or Berry phases, count in this record's times, but not in its values."]}, "run_times": {"this_property": ["r²SCAN+U finite-difference Γ-point phonons with their ground state (11 atoms, 60 k-points, spin-polarised): 6.0 min on 16 vCPUs (Intel Xeon).", "r²SCAN+U single point with Berry-phase polarisation, 34 runs (11 atoms, 5×5×5 k-mesh, spin-polarised): 7 to 48 s each on 16 vCPUs, summing to 9.3 min.", "HSE06 single point (11 atoms, 15 k-points, spin-polarised): 22 s on 16 vCPUs (Intel Xeon).", "HSE06 DFPT permittivity and Born charges with their ground state (11 atoms, 15 k-points, further k-points of its own for the field's response, spin-polarised): 3.5 min on 16 vCPUs (Intel Xeon).", "PBEsol+U single point (11 atoms, 60 k-points, spin-polarised): 15 s on 4 vCPUs (Intel Xeon).", "PBEsol+U single point (11 atoms, 240 k-points, spin-polarised): 11 s on 16 vCPUs (AMD EPYC).", "PBEsol+U relaxation (11 atoms, 60 k-points, spin-polarised, 5 steps): 17 s on 16 vCPUs (Intel Xeon).", "PBEsol+U single point with band energies, 2 runs (11 atoms, 240 k-points, spin-polarised): 44 s (bands at 76 k-points) and 75 s (bands at 242 k-points) on 16 vCPUs (Intel Xeon).", "PBEsol+U DFPT Γ-point phonons, permittivity and Born charges with their ground state (11 atoms, 60 k-points, further k-points of its own for the field's response, spin-polarised): 35 s on 16 vCPUs (AMD EPYC).", "Together these used 5.9 vCPU-hours."]}}